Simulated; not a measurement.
{"title": "SiCl₂(g) + Cl* → SiCl₃*, at a surface Si atom on Cl-covered Si(001)-2×1, with one Ge atom just under the site", "sort": "insertion in a surface bond", "process": "epitaxy on Si from the vapour, or its doping, pretreatment or contamination", "equation": "SiCl₂(g) + Cl* → SiCl₃*", "surface": "Cl-covered Si(001)-2×1, with one Ge atom just under the site: rows of dimers, eight to a cell. Each dangling bond bears Cl. The site is a surface Si atom. In the equation, * marks a group on the surface.", "molecules": ["dichlorosilylene"], "series": [{"series": "insertion in a surface bond, as a guest atom changes (reaction: SiCl₂(g) + Cl* → SiCl₃*; crystal: Si; face: (001)-2×1; cover of the other sites: Cl; at a surface Si atom)", "what_changes": "a guest atom", "here": "with one Ge atom just under the site"}], "method": {"slab": "The slab has 7 atomic layers, and was built at the bulk's r²SCAN+rVV10 lattice constants. Its lowest two layers are held, as is the underside's ending of H. The top's reconstruction and cover were chosen, and weren't tested against others. For this record DFT relaxed all but the 64 held atoms of the slab's 160 (GeSi₁₁₁H₃₂Cl₁₆), in a periodic cell of 15.37 by 15.37 Å at 90° (2.36 nm²) that is 27.5 Å high.", "dft": "Plane-wave PAW DFT in our DFT code, with a cutoff of 510 eV (around which the plane waves fade out), the single k-point (0.25, 0.25), Gaussian smearing of 0.02 eV and a dipole correction. Each gas is one molecule in a box, at the same cutoff. Structures were converged on r²SCAN+rVV10's own forces, to 0.03 eV/Å unless a doubt says otherwise, by our optimiser, in which a learned potential only chooses the next point. Each energy is then a single point with a search for lower electronic states, magnetic ones included. The values in HSE06-D3(BJ), rev-vdW-DF2, RPBE and ωB97M-V are such single points on r²SCAN+rVV10's structures, and not those methods' own minima or saddles. RPBE has no dispersion term, so can put a state that dispersion binds, as it does a large adsorbed molecule, far too high.", "search": "Paths were searched with the potential PET-MAD (PET-MAD-S 1.6, learned from r²SCAN without spin), with D3(BJ) added. From 1 choice of reacting atoms it relaxed 97 poses with the bonds half made, tried to climb from 3 of them to saddles, and drove the bonds from 10 other starts, and found 10 paths, repeats included. One of the lowest paths was then tried in DFT. Each saddle has a negative curvature in DFT, and was followed down on both sides. A lower path, or another reaction altogether, may exist. Any barrier between the gas and the path's start wasn't searched for in DFT.", "clusters": "A value “on a cluster” is the slab's in ωB97M-V, plus the named method's less ωB97M-V's on H9Cl3GeSi4, which is cut from each structure around the reacting atoms, with H on its 9 cut bonds. A gas is its own cluster. Those runs are our DFT code's, all-electron and scalar-relativistic, with the functionals in x2c-TZVPPall with added diffuse functions, and with no counterpoise correction. CCSD(T) is on restricted Hartree–Fock orbitals, with a frozen core and frozen natural orbitals, in x2c-TZVPPall, and MP2 adds the step to x2c-QZVPPall with diffuse functions, without extrapolating. Whatever the cluster leaves out, such as most of a molecule's binding by dispersion, stays the hybrid's. As a test of the cut, the change from r²SCAN+rVV10 to ωB97M-V in the barrier differs by 0.01 eV between cluster and slab, or 2% of that value.", "zero_point_terms": "They are harmonic, from the vibrations of 8 atoms at and around the reacting bonds, with all the others held. Each is for r²SCAN+rVV10's own states, and needn't suit a method whose value is between others.", "warnings": "The optimiser's points go through the program's interface for dynamics, which can warn of a trajectory's energy whenever the search jumps to an unrelated structure. A real change of electronic state at a given structure shows against its single point, and is then listed as a doubt."}, "known_errors": ["This sort of step hasn't been checked against measurements. Where 17 of our saddles' energies from the gas were set against experiments, mostly for small molecules on silicon and metals, r²SCAN+rVV10 was off by 0.38 eV on average (70% of their mean size), and too low in 16. On the same structures the error was 0.30 eV (55%) in rev-vdW-DF2, 0.28 eV (51%) in RPBE.", "In 94 random steps of this kind, a second search with two to four times the tries found a path more than 0.1 eV lower, or one with no barrier, in 6, where barriers averaged 1.0 eV. Six slower ones hadn't ended, and neither search can find a mechanism that wasn't among its routes.", "On our structures, mostly of non-metals, VASP's single points repeated 133 of r²SCAN+rVV10's barriers to 0.008 eV on average (1% of their mean size), and 159 reaction energies to 0.012 eV (1%). A finer k-mesh moved such values by under 0.01 eV on average (under 1%), and by 0.17 eV at most.", "Energies are electronic ones, extrapolated to no smearing, with no zero-point, thermal or entropy terms and no spin–orbit coupling. They hold for this slab and coverage, and the slab's size wasn't varied for this case."], "reacting_bonds": {"site_and_mechanism": "the Si atom enters the Si–Cl bond", "bonds_to_form": ["Si161–Si11", "Si161–Cl159"], "bonds_to_break": ["Si11–Cl159"]}, "outcome": "One saddle was found on the path.", "values": [{"quantity": "barrier", "definition": "The energy of the saddle less that of the path's start.", "eV": {"r²SCAN+rVV10": 0.3, "CCSD(T) on a cluster": 0.54, "HSE06-D3(BJ)": 0.32, "rev-vdW-DF2": 0.36, "RPBE": 0.84, "ωB97M-V": 0.52}, "agreement": "The slab's 4 methods with dispersion span 0.22 eV, or 73% of r²SCAN+rVV10's value.", "zero_point_term_to_add_eV": {"r²SCAN+rVV10": 0.0}}, {"quantity": "saddle's energy from the gas", "definition": "The energy of the saddle less that of the reactants apart. It's negative where the saddle lies below the gas's level.", "eV": {"r²SCAN+rVV10": 0.03, "CCSD(T) on a cluster": 0.24, "HSE06-D3(BJ)": -0.05, "rev-vdW-DF2": 0.11, "RPBE": 0.98, "ωB97M-V": 0.21}, "agreement": "The slab's 4 methods with dispersion disagree on the sign, and span 0.26 eV.", "zero_point_term_to_add_eV": {"r²SCAN+rVV10": 0.02}}, {"quantity": "reverse barrier", "definition": "The energy of the saddle less that of the path's end.", "eV": {"r²SCAN+rVV10": 1.7, "CCSD(T) on a cluster": 1.87, "HSE06-D3(BJ)": 1.71, "rev-vdW-DF2": 1.43, "RPBE": 1.29, "ωB97M-V": 1.71}, "agreement": "The slab's 4 methods with dispersion span 0.28 eV, or 16% of r²SCAN+rVV10's value.", "zero_point_term_to_add_eV": {"r²SCAN+rVV10": -0.05}}, {"quantity": "largest rise", "definition": "Each method's own largest rise from one state to a later one, between the reactants and the products, among the states that it calculated. In r²SCAN+rVV10 it's from the path's start to the saddle.", "eV": {"r²SCAN+rVV10": 0.3, "CCSD(T) on a cluster": 0.54, "HSE06-D3(BJ)": 0.32, "rev-vdW-DF2": 0.36, "RPBE": 0.98, "ωB97M-V": 0.52}, "agreement": "The slab's 4 methods with dispersion span 0.22 eV, or 73% of r²SCAN+rVV10's value.", "zero_point_term_to_add_eV": {"r²SCAN+rVV10": 0.0}}, {"quantity": "adsorption energy", "definition": "The energy of the path's start less that of the reactants apart. It's negative where the gas binds, before it reacts. Only places near the reacting sites were searched.", "eV": {"r²SCAN+rVV10": -0.28, "CCSD(T) on a cluster": -0.29, "HSE06-D3(BJ)": -0.37, "rev-vdW-DF2": -0.25, "RPBE": 0.15, "ωB97M-V": -0.31}, "agreement": "The slab's 4 methods with dispersion agree on the sign, and span 0.12 eV, or 43% of r²SCAN+rVV10's value. RPBE, without dispersion, has the opposite sign to r²SCAN+rVV10.", "zero_point_term_to_add_eV": {"r²SCAN+rVV10": 0.01}}, {"quantity": "reaction energy", "definition": "The energy of the path's end less that of the reactants apart. It's negative where the step releases energy. The product is the minimum in which this path ends, and may not be the lowest.", "eV": {"r²SCAN+rVV10": -1.68, "CCSD(T) on a cluster": -1.63, "HSE06-D3(BJ)": -1.75, "rev-vdW-DF2": -1.32, "RPBE": -0.31, "ωB97M-V": -1.5}, "agreement": "The slab's 4 methods with dispersion agree on the sign, and span 0.43 eV, or 26% of r²SCAN+rVV10's value. RPBE, without dispersion, has the same sign as r²SCAN+rVV10.", "zero_point_term_to_add_eV": {"r²SCAN+rVV10": 0.07}}], "rate_constants": {"about": "log₁₀ of rates in s⁻¹ over one saddle at one site, by harmonic transition-state theory. Each takes its method's energies, and r²SCAN+rVV10's quantum vibrations of the atoms that the zero-point terms cover, with those under 50 cm⁻¹ raised to that. The spread is that of the methods with dispersion. It isn't the whole error, since tunnelling, other paths, anharmonic motion and the other atoms' entropy are left out. None is given where a barrier is too low for the theory, or from a molecule that the method binds by under 3kT. They haven't been checked against measurements, and aren't rates of growth or etching.", "tables": [{"of": "From the gas over the saddle. It's for a free site and an ideal gas at 1 Torr, and holds while adsorbed molecules mostly desorb again. None is given where they would mostly fill the site.", "rates": [{"celsius": 400, "log10_per_second": {"r²SCAN+rVV10": 0.3, "CCSD(T) on a cluster": -1.3, "HSE06-D3(BJ)": 0.9, "rev-vdW-DF2": -0.3, "RPBE": -6.9, "ωB97M-V": -1.1}, "spread_in_decades": 2.2}, {"celsius": 600, "log10_per_second": {"r²SCAN+rVV10": 0.6, "CCSD(T) on a cluster": -0.7, "HSE06-D3(BJ)": 1.0, "rev-vdW-DF2": 0.1, "RPBE": -5.0, "ωB97M-V": -0.5}, "spread_in_decades": 1.7}, {"celsius": 800, "log10_per_second": {"r²SCAN+rVV10": 0.8, "CCSD(T) on a cluster": -0.2, "HSE06-D3(BJ)": 1.1, "rev-vdW-DF2": 0.4, "RPBE": -3.7, "ωB97M-V": -0.1}, "spread_in_decades": 1.3}, {"celsius": 1000, "log10_per_second": {"r²SCAN+rVV10": 0.9, "CCSD(T) on a cluster": 0.1, "HSE06-D3(BJ)": 1.2, "rev-vdW-DF2": 0.6, "RPBE": -2.8, "ωB97M-V": 0.2}, "spread_in_decades": 1.1}]}, {"of": "From the path's start over the saddle. The molecule can desorb instead, so this doesn't rank gases by how readily they react.", "rates": [{"celsius": 400, "log10_per_second": {"r²SCAN+rVV10": 9.2, "CCSD(T) on a cluster": 7.5, "HSE06-D3(BJ)": 9.1, "rev-vdW-DF2": 8.8, "RPBE": null, "ωB97M-V": 7.6}, "spread_in_decades": 1.7}, {"celsius": 600, "log10_per_second": {"r²SCAN+rVV10": 9.7, "CCSD(T) on a cluster": 8.4, "HSE06-D3(BJ)": 9.6, "rev-vdW-DF2": 9.4, "RPBE": null, "ωB97M-V": 8.4}, "spread_in_decades": 1.3}, {"celsius": 800, "log10_per_second": {"r²SCAN+rVV10": null, "CCSD(T) on a cluster": null, "HSE06-D3(BJ)": 10.0, "rev-vdW-DF2": null, "RPBE": null, "ωB97M-V": 9.0}}, {"celsius": 1000, "log10_per_second": {"r²SCAN+rVV10": null, "CCSD(T) on a cluster": null, "HSE06-D3(BJ)": 10.2, "rev-vdW-DF2": null, "RPBE": null, "ωB97M-V": null}}]}, {"of": "Backwards from the path's end over the saddle.", "rates": [{"celsius": 400, "log10_per_second": {"r²SCAN+rVV10": 1.0, "CCSD(T) on a cluster": -0.2, "HSE06-D3(BJ)": 1.0, "rev-vdW-DF2": 3.1, "RPBE": 4.1, "ωB97M-V": 1.0}, "spread_in_decades": 3.3}, {"celsius": 600, "log10_per_second": {"r²SCAN+rVV10": 3.9, "CCSD(T) on a cluster": 3.0, "HSE06-D3(BJ)": 3.9, "rev-vdW-DF2": 5.5, "RPBE": 6.3, "ωB97M-V": 3.9}, "spread_in_decades": 2.5}, {"celsius": 800, "log10_per_second": {"r²SCAN+rVV10": 5.8, "CCSD(T) on a cluster": 5.0, "HSE06-D3(BJ)": 5.7, "rev-vdW-DF2": 7.1, "RPBE": 7.7, "ωB97M-V": 5.7}, "spread_in_decades": 2.1}, {"celsius": 1000, "log10_per_second": {"r²SCAN+rVV10": 7.0, "CCSD(T) on a cluster": 6.3, "HSE06-D3(BJ)": 7.0, "rev-vdW-DF2": 8.1, "RPBE": 8.6, "ωB97M-V": 7.0}, "spread_in_decades": 1.8}]}]}, "states": {"about": "All of these are r²SCAN+rVV10's, unless a key names another method. An atom's number is its place in the cell, and a bonded neighbour is any atom within about 1.3 times the sum of the covalent radii, which at a saddle can be a mere contact. Energies count from the surface before the step, with any arriving gas far away. An imaginary wavenumber is from DFT's curvature along a direction that the optimiser's model gave, so its size is a lower limit. Bader's charges are left out where their basins were doubtful, and on a slab with covalent bonds between like atoms, where their signs can mislead. Löwdin's are on another scale, and are too positive by the electrons that their orbitals miss, as their mean shows. A slab's gap and edges are those of the whole thin slab at its k-points, surface states and underside included, so they aren't the material's own. Those points omit Γ, so they can overstate even the slab's gap, and serve only to compare states. Where a molecule has no bound empty level, its LUMO is a state of its box. The dipole is the whole cell's, and is positive where its positive end is on top.", "in_order": [{"state": "the surface before the step", "is": "a minimum", "lengths_Å": {"Si11–Cl159": 2.06}, "bonded_neighbours_Å": {"Si11": "Cl159 2.06, Si27 2.35, Si12 2.42, Ge23 2.39", "Cl159": "Si11 2.06"}, "loewdin_charges_e": {"Si11": 0.4, "Cl159": -0.19, "mean of all atoms": 0.04}, "gap_eV": {"r²SCAN+rVV10": 1.84, "HSE06-D3(BJ)": 2.31}, "band_edges_from_the_vacuum_eV": {"r²SCAN+rVV10": {"highest_filled": -6.37, "lowest_empty": -4.52}, "HSE06-D3(BJ)": {"highest_filled": -6.71, "lowest_empty": -4.4}}, "dipole_e_Å": -1.18}, {"state": "the arriving gas", "is": "a molecule of SiCl₂", "bonded_neighbours_Å": {"Si161": "Cl162 2.08, Cl163 2.08"}, "loewdin_charges_e": {"Si161": 0.6, "mean of all atoms": 0.06}, "homo_lumo_gap_eV": {"r²SCAN+rVV10": 3.3, "HSE06-D3(BJ)": 4.12}}, {"state": "the path's start", "is": "a minimum", "energy_eV": -0.28, "lengths_Å": {"Si161–Si11": 4.71, "Si161–Cl159": 3.24, "Si11–Cl159": 2.07}, "bonded_neighbours_Å": {"Si11": "Cl159 2.07, Si27 2.35, Si12 2.41, Ge23 2.39", "Cl159": "Si11 2.07", "Si161": "Cl162 2.09, Cl163 2.09"}, "loewdin_charges_e": {"Si11": 0.38, "Cl159": -0.17, "Si161": 0.55, "mean of all atoms": 0.04}, "gap_eV": {"r²SCAN+rVV10": 1.83, "HSE06-D3(BJ)": 2.3}, "dipole_e_Å": -1.39}, {"state": "the saddle", "is": "a saddle", "energy_eV": 0.03, "lengths_Å": {"Si161–Si11": 2.74, "Si161–Cl159": 2.49, "Si11–Cl159": 2.22}, "angles_deg": {"Cl159–Si11–Si161": 59, "Si11–Cl159–Si161": 71}, "imaginary_wavenumber_per_cm": 87, "bonded_neighbours_Å": {"Si11": "Cl159 2.22, Si27 2.36, Si12 2.46, Ge23 2.43", "Cl159": "Si11 2.22, Si161 2.49", "Si161": "Cl163 2.07, Cl162 2.07, Cl159 2.49"}, "loewdin_charges_e": {"Si11": 0.3, "Cl159": -0.14, "Si161": 0.6, "mean of all atoms": 0.04}, "gap_eV": {"r²SCAN+rVV10": 1.77, "HSE06-D3(BJ)": 2.22}, "dipole_e_Å": -1.21}, {"state": "the path's end", "is": "a minimum", "energy_eV": -1.68, "lengths_Å": {"Si161–Si11": 2.36, "Si161–Cl159": 2.05, "Si11–Cl159": 3.49}, "bonded_neighbours_Å": {"Si11": "Si161 2.36, Si27 2.37, Si12 2.42, Ge23 2.41", "Cl159": "Si161 2.05", "Si161": "Cl163 2.03, Cl162 2.03, Cl159 2.05, Si11 2.36"}, "loewdin_charges_e": {"Si11": -0.01, "Cl159": -0.2, "Si161": 0.93, "mean of all atoms": 0.04}, "gap_eV": {"r²SCAN+rVV10": 1.85, "HSE06-D3(BJ)": 2.32}, "dipole_e_Å": -1.14}]}, "structures": {"about": "Positions in Å of the reacting groups and the atoms that hold them, with the vacuum along +z. The slab is periodic in its plane, so two bonded atoms may be printed a cell apart. The minima and saddles are r²SCAN+rVV10's.", "the path's start": "Si11 8.42 7.72 14.99; Si12 10.83 7.69 14.99; Ge23 7.76 5.76 13.79; Si27 7.78 9.62 13.77; Cl159 7.69 7.69 16.93; Si161 9.16 9.16 19.41; Cl162 9.50 7.25 20.19; Cl163 7.19 9.51 20.04", "the saddle": "Si11 8.43 7.76 15.11; Si12 10.88 7.67 14.97; Ge23 7.80 5.81 13.80; Si27 7.80 9.62 13.79; Cl159 6.81 7.45 16.59; Si161 8.83 8.31 17.76; Cl162 9.34 6.48 18.59; Cl163 7.95 9.30 19.35", "the path's end": "Si11 8.45 7.73 15.09; Si12 10.86 7.71 14.99; Ge23 7.79 5.76 13.87; Si27 7.78 9.61 13.83; Cl159 6.03 6.02 16.94; Si161 7.56 7.34 17.24; Cl162 8.95 6.46 18.43; Cl163 6.77 8.91 18.25"}, "run_times": ["relaxations with the learned potential PET-MAD and D3(BJ) (160 atoms): 27 s on 8 vCPUs (AMD EPYC).", "search for the step's paths with the learned potential PET-MAD and D3(BJ) (163 atoms): 3,826 s on 16 vCPUs (AMD EPYC).", "r²SCAN+rVV10 relaxation in our DFT code, with the learned potential PET-MAD choosing the steps, 2 runs (160 to 163 atoms): 89 to 91 s each on 16 vCPUs (AMD EPYC).", "r²SCAN+rVV10 single point in our DFT code, with a search for lower electronic states, 5 runs (160 to 163 atoms): 152 to 286 s each on 16 vCPUs (AMD EPYC).", "r²SCAN+rVV10 relaxation of a molecule in our DFT code, with the learned potential PET-MAD choosing the steps (3 atoms): 15 s on 8 vCPUs (AMD EPYC).", "r²SCAN+rVV10 single point of a molecule in our DFT code, with a search for lower electronic states (3 atoms): 24 s on 8 vCPUs (AMD EPYC).", "r²SCAN+rVV10 search for saddles and their ends in our DFT code, with the learned potential PET-MAD choosing the steps (163 atoms): 783 s on 16 vCPUs (AMD EPYC).", "rev-vdW-DF2 single point of a molecule in our DFT code, with a search for lower electronic states (3 atoms): 11 s on 8 vCPUs (AMD EPYC).", "RPBE single point of a molecule in our DFT code, with a search for lower electronic states (3 atoms): 6 s on 8 vCPUs (AMD EPYC).", "HSE06-D3(BJ) single point of a molecule in our DFT code, with a search for lower electronic states (3 atoms): 16 s on 8 vCPUs (AMD EPYC).", "ωB97M-V single point of a molecule in our DFT code, with a search for lower electronic states (3 atoms): 31 s on 8 vCPUs (AMD EPYC).", "rev-vdW-DF2 single point in our DFT code, with a search for lower electronic states (160 atoms): 125 s on 16 vCPUs (AMD EPYC).", "RPBE single point in our DFT code, with a search for lower electronic states (160 atoms): 86 s on 16 vCPUs (Intel Xeon).", "HSE06-D3(BJ) single point in our DFT code, with a search for lower electronic states (160 atoms): 23 s on one H200.", "ωB97M-V single point in our DFT code, with a search for lower electronic states (160 atoms): 71 s on one H200.", "rev-vdW-DF2 single points on 3 structures in our DFT code, with a search for lower electronic states (163 atoms): 352 s on 16 vCPUs (AMD EPYC).", "RPBE single points on 3 structures in our DFT code, with a search for lower electronic states (163 atoms): 258 s on 16 vCPUs (AMD EPYC).", "HSE06-D3(BJ) single points on 3 structures in our DFT code, with a search for lower electronic states (163 atoms): 66 s on one H200.", "ωB97M-V single points on 3 structures in our DFT code, with a search for lower electronic states (163 atoms): 244 s on one H200.", "r²SCAN+rVV10 force constants by finite differences in our DFT code, 4 runs (160 to 163 atoms): 648 to 1,177 s each on 16 vCPUs (AMD EPYC).", "r²SCAN+rVV10 force constants by finite differences in our DFT code (3 atoms): 42 s on 8 vCPUs (AMD EPYC).", "single points of a molecule or a capped cluster in HSE06-D3(BJ), ωB97M-V, r²SCAN+rVV10, in a triple-zeta basis, in our DFT code, 5 runs (3 to 17 atoms): 6 to 39 s each on 8 vCPUs (AMD EPYC).", "CCSD(T) of a molecule or a capped cluster in a triple-zeta basis, with MP2 in a quadruple-zeta one, in our DFT code, 4 runs (14 to 17 atoms): 43 to 104 s each on 16 vCPUs (AMD EPYC).", "CCSD(T) of a molecule or a capped cluster in a triple-zeta basis, with MP2 in a quadruple-zeta one, in our DFT code (3 atoms): 19 s on 8 vCPUs (Intel Xeon)."]}